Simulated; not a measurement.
{"formula": "Ca3LaSn12", "space_group": "P4/mmm", "property": "Bader charges", "method": {"name": "r²SCAN, with Bader's analysis of the density", "program": "our DFT code", "known_error": "In our tests on over 100 crystals, our DFT code's and VASP's mean charges of an element differed by 0.01 e in the median, and by about 0.3 e at most, in perchlorates, where our DFT code's match a calculation with all the electrons."}, "notes": ["Sites are numbered by element in the order of the structure's list, and are given only where an element's atoms differ by 0.05 e or more.", "A Bader charge is not an oxidation state: in a salt it's usually smaller, and in an alloy it also counts how the atoms share the space.", "Our own script averages the atoms' charges, and gives any maximum of the density on a bond between two like atoms of a non-metal or metalloid to those atoms.", "Electrons between the atoms, as in an electride, count as an atom's unless the density has a maximum there.", "The values leave out spin–orbit coupling.", "The remaining notes are on the crystal's structure and ground state.", "r²SCAN puts grey tin, the reference for Sn, about 0.1 eV per atom too far below white tin, the metal (against the real difference in Mehl et al., arXiv:2010.07168). So a metal's formation energy can be about 0.1 eV too high for each Sn atom, as our fit to measured intermetallics also finds, with a wide scatter. That changes its energy above the hull only where elemental Sn is a competing phase."], "values": {"mean_charges_e": {"Ca": 1.33, "La": 1.34, "Sn": -0.44}, "charges_of_unlike_sites_e": {"Sn1": -0.44, "Sn2": -0.48, "Sn3": -0.42, "Sn4": -0.44, "Sn5": -0.45}, "mean_basin_volumes_Å3": {"Ca": 14.4, "La": 23.1, "Sn": 30.3}}, "structure": {"cell": {"a": 4.76, "c": 18.961}, "sites": [["Ca", "1a", 0, 0, 0], ["Ca", "2g", 0, 0, 0.249], ["La", "1b", 0, 0, 0.5], ["Sn", "1c", 0.5, 0.5, 0], ["Sn", "1d", 0.5, 0.5, 0.5], ["Sn", "2h", 0.5, 0.5, 0.2476], ["Sn", "4i", 0, 0.5, 0.1241], ["Sn", "4i", 0, 0.5, 0.3711]], "relaxed_in": "r²SCAN", "starting_structure": "a calculated one from the Alexandria database"}, "ground_state": {"method": "r²SCAN", "program": "our DFT code", "energy_above_hull_meV_per_atom": 41, "magnetic_order": "none"}, "run_times": {"this_property": ["Our DFT code, r²SCAN single point with Bader charges (16 atoms, 512 k-points): 28 s on 16 vCPUs (AMD EPYC)."]}}